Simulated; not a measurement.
{"formula": "BaAg", "space_group": "Pnma", "property": "electric field gradients and quadrupole couplings", "method": {"name": "r²SCAN", "program": "dft", "known_error": "In our tests on 74 crystals, 83 quadrupole couplings of various elements lay typically 10% from the measured ones, and within 25% four times in five, though small ones can be far off."}, "notes": ["The gradients are for atoms at rest. Vzz is the tensor's principal value of largest size. A coupling is the size of eQVzz/h, for the isotope's tabulated quadrupole moment Q (Stone, IAEA, INDC(NDS)-0833, 2021)."], "caution": "Some of these results are doubtful; see the notes after them.", "structure": {"cell": {"a": 8.749, "b": 4.976, "c": 6.642}, "sites": [["Ba", "4c", 0.1814, 0.25, 0.1308], ["Ag", "4c", 0.033, 0.25, 0.6129]], "relaxed_in": "r²SCAN", "starting_structure": "a measured one from the Crystallography Open Database"}, "values": {"sites": {"Ba": {"Vzz_1e21_V_per_m2": 5.68, "asymmetry": 0.84, "Vzz_axis": "at 57° to its shortest bond (to Ag)", "isotope": "137Ba", "quadrupole_coupling_size_MHz": 32.4, "highest_NQR_line_MHz": 18.0}, "Ag": {"Vzz_1e21_V_per_m2": 5.62, "asymmetry": 0.8}}}, "ground_state": {"method": "r²SCAN", "program": "dft", "energy_above_hull_meV_per_atom": 0, "magnetic_order": "none"}, "notes_on_the_results": {"notes": ["At Ag, a coarser mesh of k-points may change the gradient by up to a quarter, or by 0.04 × 10²¹ V/m² where it is small.", "Where the asymmetry is near 1, Vzz's sign and axis say little."]}, "run_times": {"this_property": ["r²SCAN single point with electric field gradients, 2 runs (8 atoms): 8 s (630 k-points) and 11 s (1,386 k-points) on 16 vCPUs (AMD EPYC)."]}}